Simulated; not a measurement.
{"formula": "Bi3RhO7", "space_group": "C222_1", "property": "surface energy and work function", "of": {"face": "(1 1 0)", "terminations": ["3 O, with Bi2Rh2 at 0.42 Å beneath it as cut", "2 O, with 2 O at 0.25 Å and 2 Bi at 0.94 Å beneath it as cut"]}, "method": {"name": "r²SCAN on a slab", "program": "dft", "known_error": "In our r²SCAN tests, work functions were 0.2 eV too low on average and up to 0.7 (37 faces of 16 crystals), and five elements' mean surface energies within 21% of measurement; compounds' are untested."}, "notes": ["The surface stress is rough: in our test on one face of a metal, it went from 0.8 to 1.9 N/m with the mesh and the thickness.", "The slab's two sides differ, so its energy and stress are their means, and any pair of numbers is in the order of the terminations.", "The slab is bare and stoichiometric. A learned potential (PET-OMat) chose its cut and starting positions, from which r²SCAN relaxed it, with its middle held. A reconstruction may have been missed, and no other thickness was tried.", "The values leave out spin–orbit coupling."], "values": {"mean_surface_energy_J_per_m2": 0.66, "work_function_eV": [4.25, 6.13], "mean_tensile_surface_stress_averaged_over_directions_N_per_m": 0.8, "outer_atoms_move_out_from_slab_middle_A": [{"O": {"least": -0.36, "greatest": -0.11}}, {"O": {"least": -0.35, "greatest": -0.03}}]}, "structure": {"cell": {"a": 7.725, "b": 10.521, "c": 7.452}, "sites": [["Bi", "4a", 0.0268, 0, 0], ["Bi", "8c", 0.233, 0.2676, 0.7556], ["Rh", "4a", 0.4998, 0, 0], ["O", "4b", 0, 0.14, 0.25], ["O", "4b", 0, 0.5638, 0.25], ["O", "4b", 0, 0.8578, 0.25], ["O", "8c", 0.1876, 0.3721, 0.0326], ["O", "8c", 0.1991, 0.3775, 0.4696]], "relaxed_in": "r²SCAN", "starting_structure": "a calculated one from the Alexandria database", "slab": {"atoms": 44, "thickness_A": 12.5, "surface_cell": {"a": 6.53, "b": 7.45, "gamma": 90.0}}}, "ground_state": {"method": "r²SCAN", "program": "dft", "energy_above_hull_meV_per_atom": 44, "magnetic_order": "none"}, "notes_on_the_results": {"notes": ["The cut breaks 8.2 Bi–O (2.23 to 2.53 Å) and 4.1 Rh–O (1.99 to 2.02 Å) bonds per nm², besides 2.1 Bi–O (2.96 Å) contacts, for the two new faces together.", "Another cut of this face gives 0.68 J/m², as the mean of its two sides.", "Another cut of this face gives 0.71 J/m²."]}, "run_times": {"this_property": ["The learned potential PET-OMat, first guess at the structure, which DFT may not use (22 atoms): 9 s on 4 vCPUs (AMD EPYC).", "The learned potential PET-OMat, screening and relaxations of candidate slabs, 4 runs: from 2.7 min (at most 200 atoms, 1 face) to 7.8 min (at most 112 atoms, 13 faces) on 16 vCPUs, summing to 18 min.", "r²SCAN relaxation in a fixed cell, 6 runs (cell with vacuum): from 33 s (44 atoms, 30 k-points, 7 steps) to 6.3 min (66 atoms, 24 k-points, 7 steps) on 16 vCPUs, summing to 20 min.", "r²SCAN single point, 9 runs: from 57 s (44 atoms, 72 k-points, cell with vacuum) to 7.3 min (66 atoms, 54 k-points, cell with vacuum) on 16 vCPUs, summing to 25 min.", "Together these used 17 vCPU-hours.", "These runs were for 6 cuts of its faces together."]}}